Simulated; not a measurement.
{"formula": "C8H8N2O", "space_group": "P-1", "property": "band gap", "method": {"name": "HSE06, without phonons or spin–orbit coupling, but for the values that name the coupling", "program": "dft", "known_error": ""}, "notes": ["HSE06's band edges were sought on its k-mesh, at points where the ground state's bands lie at or near their edges, and where its own levels pointed to a narrower gap. So a place that symmetry doesn't fix is usually taken from those bands, and is only rough.", "Coordinates of k are in the reciprocal axes of the conventional cell."], "values": {"band_gap_eV": 3.44, "gap_type": "indirect", "valence_top_at": "zone-boundary point k = (0.5, 0, 0)", "conduction_bottom_at": "Γ", "least_direct_gap_eV": 3.67, "least_direct_gap_at": "near k = (0.5, 0.06, −0.08)", "band_gap_with_spin_orbit_eV": 3.44}, "structure": {"cell": {"a": 3.798, "b": 7.207, "c": 12.555, "alpha": 77.67, "beta": 89.58, "gamma": 90.12}, "sites": [["C", "2i", 0.0142, 0.1612, 0.3776], ["C", "2i", 0.0226, 0.4419, 0.2179], ["C", "2i", 0.0323, 0.7211, 0.0592], ["C", "2i", 0.0705, 0.6404, 0.6764], ["C", "2i", 0.0655, 0.369, 0.8262], ["C", "2i", 0.2487, 0.2664, 0.7609], ["C", "2i", 0.3509, 0.351, 0.6509], ["C", "2i", 0.3534, 0.0774, 0.8031], ["H", "2i", 0.1688, 0.856, 0.0551], ["H", "2i", 0.1521, 0.1592, 0.4539], ["H", "2i", 0.1662, 0.3579, 0.1704], ["H", "2i", 0.1751, 0.0936, 0.3249], ["H", "2i", 0.2014, 0.2453, 0.9917], ["H", "2i", 0.2007, 0.6289, 0.0229], ["H", "2i", 0.2273, 0.9221, 0.602], ["H", "2i", 0.3256, 0.6038, 0.5368], ["O", "2i", 0.4777, 0.7301, 0.411], ["N", "2i", 0.2475, 0.5372, 0.6154], ["N", "2i", 0.4448, 0.9239, 0.84]], "relaxed_in": "r²SCAN+rVV10", "starting_structure": "a measured one from the Crystallography Open Database"}, "ground_state": {"method": "r²SCAN+rVV10", "program": "dft", "energy_above_hull_meV_per_atom": 171, "band_gap_eV": 2.72, "magnetic_order": "none"}, "notes_on_the_results": {"notes": ["Spin–orbit coupling doesn't change the gap in r²SCAN on this structure, and so is taken not to change HSE06's.", "The remaining notes are on the crystal's structure and ground state.", "Its volume ends 9% smaller than in the measured structure from which it began. The calculation leaves out thermal and zero-point expansion."]}, "run_times": {"this_property": ["HSE06 single point with band energies (38 atoms, 30 k-points, bands at 8 k-points): 23 s on 16 vCPUs (AMD EPYC).", "r²SCAN single point, 2 runs (38 atoms): 7 s (30 k-points) and 18 s (140 k-points) on 16 vCPUs (AMD EPYC).", "r²SCAN single point with band energies, 3 runs (38 atoms, 30 k-points): from 8 s (bands at 30 k-points) to 11 s (bands at 131 k-points) on 16 vCPUs (AMD EPYC), summing to 28 s.", "r²SCAN+SOC single point with band energies (38 atoms, 30 k-points, with a search for the band edges over many further k-points): 27 s on 16 vCPUs (AMD EPYC).", "Together these used 27 vCPU-minutes.", "Of these, the runs added for a study of the band edges with spin–orbit coupling (methods run: r²SCAN, r²SCAN+SOC) used 21 vCPU-minutes.", "A calculation may also rest on runs that weren't added for it."]}}